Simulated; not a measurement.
{"formula": "Zr5Si2Te2", "space_group": "Cmce", "property": "electric field gradients and quadrupole couplings", "method": {"name": "r²SCAN", "program": "dft", "known_error": "In our tests on 74 crystals, 83 quadrupole couplings of various elements lay typically 10% from the measured ones, and within 25% four times in five, though small ones can be far off."}, "notes": ["The gradients are for atoms at rest. Vzz is the tensor's principal value of largest size. A coupling is the size of eQVzz/h, for the isotope's tabulated quadrupole moment Q (Stone, IAEA, INDC(NDS)-0833, 2021). A site's number counts its element's sites in the structure's order.", "Spin–orbit coupling is left out, which can move the gradients at and beside Te. In our tests it moved some heavy elements' by next to nothing, and Bi's in Bi₂Se₃ by over half."], "caution": "Some of these results are doubtful; see the notes after them.", "structure": {"cell": {"a": 14.67, "b": 7.191, "c": 7.164}, "sites": [["Zr", "4a", 0, 0, 0], ["Zr", "16g", 0.1198, 0.1689, 0.3284], ["Si", "8f", 0, 0.1236, 0.6228], ["Te", "8d", 0.2067, 0, 0]], "relaxed_in": "r²SCAN", "starting_structure": "a calculated one from the Alexandria database"}, "values": {"sites": {"Zr1": {"Vzz_1e21_V_per_m2": 12.4, "asymmetry": 0.01, "Vzz_axis": "along a (towards a neighbouring Te)", "isotope": "91Zr", "quadrupole_coupling_size_MHz": 52.9, "highest_NQR_line_MHz": 15.9}, "Zr2": {"Vzz_1e21_V_per_m2": 1.79, "asymmetry": 0.22, "Vzz_axis": "at 20° to its shortest bond (to Si)", "isotope": "91Zr", "quadrupole_coupling_size_MHz": 7.6, "highest_NQR_line_MHz": 2.26}, "Si": {"Vzz_1e21_V_per_m2": 1.9, "asymmetry": 0.17}, "Te": {"Vzz_1e21_V_per_m2": 8.57, "asymmetry": 0.79}}}, "ground_state": {"method": "r²SCAN", "program": "dft", "energy_above_hull_meV_per_atom": 0, "magnetic_order": "none"}, "notes_on_the_results": {"notes": ["At Si and Te, a coarser mesh of k-points may change the gradient by up to a quarter, or by 0.04 × 10²¹ V/m² where it is small."]}, "run_times": {"this_property": ["r²SCAN single point with electric field gradients, 2 runs (18 atoms): 14 s (256 k-points) and 28 s (640 k-points) on 16 vCPUs (AMD EPYC)."]}}